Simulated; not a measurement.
{"formula": "MgPt2Zn", "space_group": "P4/mmm", "property": "relaxed structure and formation energy", "method": {"name": "r²SCAN", "program": "our DFT code", "known_error": "On alloys and other crystals with few anions or none in our tests, it missed measured formation enthalpies by 0.05 eV per atom and volumes by 1.5% on average. Its competing phases and elements may have used one too. Put on one zero, their energies agreed within 0.13 meV per atom in nine of ten, but about one magnetic run in fifty ended in another state."}, "notes": ["A learned potential took the relaxation's first steps, and DFT finished it. No distortion of lower symmetry was looked for, except any that an order of spins or orbitals brings, so the crystal may be unstable against one.", "The values with spin–orbit coupling rest on a further run, with no atom moved. All the others leave it out. In our tests on six compounds, our DFT code and VASP differed by 0.01 eV per atom on average in the coupling's effect on the formation energy.", "The hull is built from a list of measured and predicted phases of these elements, in the same method. Most of those were relaxed by a learned potential and then loosely by DFT, which in a few left the potential's cell as it was.", "In our tests the cohesive energies of 22 transition metals missed by 0.4 eV per atom on average, and a compound carries its elements' errors in proportion.", "The states at the Fermi level are averaged over about 0.1 eV.", "The formation energy is relative to hcp Mg, fcc Pt and hcp Zn."], "structure": {"cell": {"a": 4.086, "c": 3.519}, "sites": [["Mg", "1a", 0, 0, 0], ["Pt", "2e", 0, 0.5, 0.5], ["Zn", "1c", 0.5, 0.5, 0]], "relaxed_in": "r²SCAN", "before_relaxation": {"source": "a calculated one from the Alexandria database", "space_group": "P4/mmm", "cell": {"a": 4.1, "c": 3.603}, "sites": [["Mg", "1a", 0, 0, 0], ["Pt", "2e", 0, 0.5, 0.5], ["Zn", "1c", 0.5, 0.5, 0]]}}, "values": {"formation_energy_eV_per_atom": -0.792, "energy_above_hull_meV_per_atom": 0, "cohesive_energy_eV_per_atom": 4.43, "band_gap_eV": 0.0, "states_at_fermi_level_per_eV_per_atom": 0.22, "unenhanced_sommerfeld_coefficient_mJ_per_K2_per_mol_of_atoms": 0.51, "density_g_per_cm3": 13.56, "volume_Å3_per_atom": 14.69, "magnetic_order": "none", "formation_energy_with_spin_orbit_eV_per_atom": -0.757, "band_gap_with_spin_orbit_eV": 0.0, "states_at_fermi_level_with_spin_orbit_per_eV_per_atom": 0.22, "dimensions_of_bonding": 3, "is_polar": false, "nearest_neighbours_Å": {"Mg–Pt": 2.7, "Pt–Zn": 2.7}, "neighbours": {"Mg": "8 Pt at 2.70 Å and 4 Zn at 2.89 Å [cuboctahedron]", "Pt": "4 Mg at 2.70 Å, 4 Zn at 2.70 Å and 4 Pt at 2.89 Å [cuboctahedron]", "Zn": "8 Pt at 2.70 Å and 4 Mg at 2.89 Å [cuboctahedron]"}, "shortest_distances_of_other_pairs_Å": {"Mg–Mg": 3.52, "Zn–Zn": 3.52}, "lowest_mixture_of_other_formulas": [{"formula": "MgPt4Zn3", "space_group": "I4/mmm", "share_of_atoms": 0.5, "formation_energy_eV_per_atom": -0.71, "structure_is_from": "Alexandria"}, {"formula": "Mg3Pt4Zn", "space_group": "I4/mmm", "share_of_atoms": 0.5, "formation_energy_eV_per_atom": -0.847, "structure_is_from": "Alexandria"}], "energy_above_that_mixture_meV_per_atom": -13}, "notes_on_the_results": {"notes": ["Another structure of this formula, one from OQMD in space group I4/mmm, lies 11 meV per atom above the crystal.", "No lower state came from starting with parallel spins."]}, "run_times": {"relaxation_and_ground_state": ["The learned potential PET-MAD, first guess at the structure, which DFT may not use (4 atoms): 14 s on 4 vCPUs (AMD EPYC).", "Our DFT code, r²SCAN single point, 4 runs (4 atoms): from 9 s (504 k-points, light settings) to 10 s (504 k-points, spin-polarised, light settings) on 4 vCPUs (AMD EPYC), summing to 39 s.", "Our DFT code, r²SCAN relaxation (4 atoms, 686 k-points, 5 steps): 15 s on 4 vCPUs (AMD EPYC).", "Our DFT code, r²SCAN relaxation (4 atoms, 3,328 k-points, 5 steps): 16 s on 16 vCPUs (AMD EPYC).", "Our DFT code, r²SCAN single point with band energies (4 atoms, 768 k-points, bands at 328 k-points): 18 s on 4 vCPUs (AMD EPYC).", "Our DFT code, r²SCAN single point with density of states (4 atoms, 2,304 k-points): 20 s on 4 vCPUs (AMD EPYC).", "Our DFT code, r²SCAN+SOC single point with density of states (4 atoms, 2,304 k-points): 17 s on 16 vCPUs (AMD EPYC).", "Together these used 16 vCPU-minutes."]}}